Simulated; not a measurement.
{"formula": "Fe2ScCl8", "space_group": "Cm", "property": "refractive index and optical absorption", "method": {"name": "r²SCAN+U+rVV10 by independent particles, moved to HSE06's gap, without excitons, local fields, phonons or spin–orbit coupling", "program": "dft", "known_error": "We have no test on magnets, and in our tests on 54 other crystals with direct gaps over 1.2 eV, it missed the refractive index measured below the gap by 3% on average."}, "notes": ["In a magnet one shift for all transitions is crude, and those within an ion's own shell, which colour many such crystals, are missing. Local fields would lower the index and the absorption most for light polarised perpendicular to its chains.", "The onsets share the error of HSE06's gap. In our tests on 44 magnetic insulators of 3d metals, HSE06 missed the measured gap, mostly an edge of absorption, by 0.7 eV on average, and was usually too wide.", "Coordinates of k are in the reciprocal axes of the conventional cell.", "The remaining notes are on the crystal's structure and ground state.", "In our tests on five chlorides and bromides, the gap in r²SCAN with a U was up to 1.5 eV too narrow.", "r²SCAN+U+rVV10 can choose the wrong magnetic order, or give one to a crystal that really has none.", "With a U, an order of the d orbitals can distort a crystal far more than it really does."], "caution": "Some of these results are doubtful; see the notes after them.", "values": {"refractive_index_at_long_wavelengths": 1.91, "electronic_permittivity": 3.64, "refractive_index_at_589_nm": 1.89, "refractive_index_at_589_nm_by_polarisation": {"at 30° from c": 1.84, "along b": 1.85, "at 32° from a": 1.97}, "birefringence_at_long_wavelengths": 0.181, "birefringence_at_589_nm": 0.135, "abbe_number": null, "onset_of_direct_absorption_at_1_per_μm_eV": 1.64, "onset_above_band_gap_eV": 0.06, "onset_of_direct_absorption_at_10_per_μm_eV": 1.68, "direct_absorption_at_589_nm_per_μm": 0.096, "efficiency_of_an_ideal_solar_cell_0.5_μm_thick_by_direct_absorption_percent": 14.8}, "structure": {"cell": {"a": 12.994, "b": 7.291, "c": 6.025, "beta": 91.96}, "sites": [["Fe", "2a", 0, 0, 0], ["Fe", "2a", 0.351, 0, 0.2285], ["Sc", "2a", 0.1708, 0, 0.6328], ["Cl", "2a", 0.0162, 0, 0.3877], ["Cl", "2a", 0.3456, 0, 0.8568], ["Cl", "2a", 0.5093, 0, 0.3389], ["Cl", "2a", 0.8386, 0, 0.8877], ["Cl", "4b", 0.1036, 0.2403, 0.8605], ["Cl", "4b", 0.2617, 0.2308, 0.3793]], "relaxed_in": "r²SCAN+U+rVV10 (U = 2.5 eV on Fe)", "starting_structure": "a calculated one from the Alexandria database"}, "ground_state": {"method": "r²SCAN+U+rVV10", "program": "dft", "energy_above_hull_meV_per_atom": 107, "magnetic_order": "ferromagnetic", "kind_of_order_is_decided_in_this_method": false}, "notes_on_the_results": {"notes": ["Every transition is moved up by 0.48 eV, which makes the least direct gap 1.58 eV, as in HSE06. That is also its band gap.", "The transition across r²SCAN+U+rVV10's least direct gap, at a point near k = (0.05, 0.43, 0.49), is forbidden or nearly so: its Kane energy 2|p|²/m is under 0.01 eV. No transition at that point up to 3.0 eV higher has a mean Kane energy of 1 eV.", "Some polarisation reaches 1 per μm at 1.63 eV, and at 1.78 eV all of them do, a spread of 0.15 eV. The first polarisation lies at 42° from c and the last along b, 90° apart.", "Up to 9 eV, the mean ε₂, smoothed by 0.1 eV, has 6 peaks, of which the lowest in energy and the most prominent are 1.1 at 1.7 eV, 2.1 at 3.6 eV, 2.9 at 5.2 eV and 2.4 at 6.9 eV.", "Light of 589 nm lies above the direct gap, so the index there is the real part of a complex one, which we haven't tested and which can change fast with the wavelength. The mean index rises by 0.2001 from 656 to 486 nm, for an Abbe number of 4.5, which doesn't count, since the crystal absorbs at or near those wavelengths.", "Sunlight (AM1.5G) offers 26.2 mA/cm² above the band gap of 1.58 eV, of which a film 500 nm thick on a mirror, with no reflection at its front, absorbs 12.7. With only the radiative loss of a perfect absorber with that gap, a film's efficiency would be 14.8%.", "The remaining notes are on the crystal's structure and ground state.", "The crystal's relaxation moved far from the starting structure.", "The crystal's relaxation began in space group C2/m with 11 atoms in the primitive cell, and didn't keep that symmetry.", "The magnetic order is undecided, since the lowest states are too close to rank with confidence."]}, "run_times": {"this_property": ["HSE06 single point with band energies, 2 runs (11 atoms, 30 k-points, bands at 8 k-points, spin-polarised): 34 to 84 s each on 16 vCPUs (AMD EPYC).", "PBEsol+U single point, 2 runs (11 atoms, 9 k-points, spin-polarised): 5 to 6 s each on 4 vCPUs (AMD EPYC).", "PBEsol+U search for the lowest filling of the orbitals (11 atoms, 9 k-points, spin-polarised, light settings): 38 s on 4 vCPUs (Intel Xeon).", "r²SCAN+U+rVV10 single point with independent-particle optics (11 atoms, 144 k-points, 36-point k-mesh for the optics, 121 bands, k·p interpolation between the k-points, spin-polarised): 23 s on 16 vCPUs (AMD EPYC).", "r²SCAN+U+rVV10 single point with independent-particle optics (11 atoms, 144 k-points, 1 k-point for the optics, 33 empty bands, spin-polarised): 92 s on 16 vCPUs (Intel Xeon).", "Together these used 65 vCPU-minutes."]}}